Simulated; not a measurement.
{"formula": "Cu6As4S9", "space_group": "P1", "property": "doping limits", "method": {"name": "r²SCAN supercells of the charged native defects, at one k-point, corrected for their size, and set against HSE06's band edges", "program": "VASP 6.6.1, with our DFT code for the band edges and the permittivity, and pydefect 0.10.1 for the correction", "known_error": "Where two crystals' limits differed by 0.75 eV or more, the one with the lower value had reached the higher measured carrier density in 26 of 26 p-type pairs, mostly against three oxides, and 36 of 47 n-type ones, and in wide gaps the limits can be too hopeful by 0.7 eV or more."}, "notes": ["A limit is the Fermi level at which the first of these native defects costs nothing, and says nothing of whether a dopant dissolves or is shallow.", "The remaining notes are on the crystal's structure and ground state.", "r²SCAN puts Cu's and Ag's filled d levels too high, so such a compound's gap is typically 0.6 to 1.1 eV too narrow, and can close."], "structure": {"cell": {"a": 9.078, "b": 9.07, "c": 9.829, "alpha": 90.11, "beta": 107.75, "gamma": 109.44}, "sites": [["Cu", "1a", 0, 0, 0], ["Cu", "1a", 0.0441, 0.3502, 0.8063], ["Cu", "1a", 0.1327, 0.0503, 0.3971], ["Cu", "1a", 0.3369, 0.4508, 0.5994], ["Cu", "1a", 0.378, 0.7764, 0.4043], ["Cu", "1a", 0.4468, 0.143, 0.1904], ["Cu", "1a", 0.4979, 0.4978, 0.9969], ["Cu", "1a", 0.5759, 0.1692, 0.6014], ["Cu", "1a", 0.647, 0.5259, 0.3848], ["Cu", "1a", 0.6911, 0.9051, 0.1918], ["Cu", "1a", 0.8043, 0.5962, 0.8066], ["Cu", "1a", 0.8518, 0.9369, 0.6099], ["As", "1a", 0.091, 0.6983, 0.6134], ["As", "1a", 0.1764, 0.3894, 0.2177], ["As", "1a", 0.2558, 0.7536, 0.999], ["As", "1a", 0.2811, 0.0657, 0.7817], ["As", "1a", 0.5095, 0.8319, 0.7843], ["As", "1a", 0.756, 0.2549, 1.0007], ["As", "1a", 0.8713, 0.2854, 0.3738], ["As", "1a", 0.9286, 0.6106, 0.2052], ["S", "1a", 0.054, 0.1022, 0.8004], ["S", "1a", 0.0816, 0.4387, 0.5982], ["S", "1a", 0.1313, 0.7963, 0.3941], ["S", "1a", 0.2015, 0.1509, 0.2019], ["S", "1a", 0.2493, 0.4914, 1.0094], ["S", "1a", 0.3359, 0.1976, 0.6002], ["S", "1a", 0.4014, 0.5328, 0.3963], ["S", "1a", 0.4363, 0.8856, 0.2058], ["S", "1a", 0.4889, 0.2433, 0.9887], ["S", "1a", 0.549, 0.5988, 0.7955], ["S", "1a", 0.5932, 0.9258, 0.5995], ["S", "1a", 0.6343, 0.2735, 0.4048], ["S", "1a", 0.6999, 0.6543, 0.1972], ["S", "1a", 0.7409, 0.9893, 0.9866], ["S", "1a", 0.7831, 0.3352, 0.7942], ["S", "1a", 0.8367, 0.6815, 0.5946], ["S", "1a", 0.8799, 0.0429, 0.4027], ["S", "1a", 0.9964, 0.7473, 0.0107]], "relaxed_in": "r²SCAN", "starting_structure": "a measured one from the Crystallography Open Database"}, "values": {"host_band_gap_eV": 1.11, "p_type_limit_above_valence_band_eV": -0.6, "n_type_limit_below_conduction_band_eV": 0.57, "growth_for_these_limits": "the only one that competing phases leave"}, "ground_state": {"method": "r²SCAN", "program": "our DFT code", "energy_above_hull_meV_per_atom": 32, "magnetic_order": "none"}, "notes_on_the_results": {"notes": ["The limits are from vacancies of Cu, As and S; the vacancies of whole As₅S₁₁ and As₃S₇ ions; interstitial Cu, As and S; the antisites S on Cu, S on As, Cu on S, As on Cu, Cu on As and As on S. Of the sites of Cu, As and S, only three each were calculated. Net charges are in brackets, with any spin. With its electrons paired, each is taken at its usual charges, or, if it has none, at growing charges of both signs, up to one that is too great for it, and beyond 4 only as far as its ions' full charges lead. Unpaired electrons are tried where one of those states has a level for them. A listed state needn't be the defect's stable one anywhere in the gap, and at a high charge may include carriers that the host traps beside it. No molecular ion was calculated as an interstitial. The supercell has 76 atoms, and its images lie 10.5 Å apart. There, at one mean-value k-point, away from Γ, VASP relaxed 83 defect structures with PBEsol, and then, with r²SCAN, each defect's best at each charge that it held. A relaxation stops, often at its first step in the second functional, once it is predicted to gain under 4 meV more in the first or 8 meV in the second, and that gain is counted. One that runs out of steps may have up to 50 meV left. The size correction (after Kumagai and Oba) uses a static permittivity of 13.0 to 15.3 by axis, from our DFT code's perturbation theory with r²SCAN. That functional gives this crystal a direct gap of only 0.52 eV, so the permittivity is a rough one, from a coarse k-mesh that avoids the points of high symmetry.", "Aligned by the mean electrostatic potential, HSE06's valence-band top lies 0.54 eV below r²SCAN's, and its conduction-band bottom 0.07 eV above r²SCAN's, whose gap is 0.50 eV with the supercell's settings. The chemical potentials are bounded by the crystal's competing phases, calculated in our DFT code with r²SCAN at 0 K. Any lower form of its own formula is ignored. These energies put the crystal 32 meV per atom above its competing phases of other formulas, so it is taken as level with them, which narrows the chemical potentials' range or fixes them.", "p-type limit: −0.60 eV, counted from the valence-band top into the gap, and so inside the band. Only with the Fermi level there would As on Cu (2+) cost nothing. This is with chemical potentials, counted from the elements at 0 K, of −0.45 eV for Cu, 0.00 eV for As and −0.34 eV for S, in equilibrium with elemental As, solid As₄S₄ from the Materials Project and solid Cu₉As₄S₁₂ (structure by analogy). The limit depends on how stable solid Cu₉As₄S₁₂ really is, for which only a predicted structure was used.", "In that growth, with the Fermi level at the valence-band top, the formation energies, in the order in which the donors would pin it, are 1.21 eV for As on Cu (2+), 2.10 eV for interstitial As (3+), 1.04 eV for interstitial Cu (+), 2.28 eV for the S vacancy (2+), 2.30 eV for interstitial As (2+, spin 1/2), 7.39 eV for the As₃S₇ vacancy (5+), 1.82 eV for S on As (+), 1.91 eV for the S vacancy (+, spin 1/2), 2.05 eV for S on Cu (+) and 2.42 eV for Cu on S (+). Where a defect costs more at a greater charge, by these energies it never takes that charge with the Fermi level in the gap. For the As₅S₁₁ vacancy (7+) there is only a rough estimate from PBEsol, by which it would pin the Fermi level later. As on Cu (2+) has 3 S at 2.31 to 2.39 Å, where Cu had 4 S at 2.30 Å (of which 1 S is now 2.84 Å away).", "n-type limit: 0.57 eV, counted from the conduction-band bottom into the gap. With the Fermi level there, the Cu vacancy (−) costs nothing. This is in the same growth. The limit depends on how stable solid Cu₉As₄S₁₂ really is, for which only a predicted structure was used.", "In that growth, with the Fermi level at the conduction-band bottom, the formation energies, in the order in which the acceptors would pin it, are −0.57 eV for the Cu vacancy (−), −0.41 eV for As on S (−), −0.79 eV for Cu on As (2−), −0.55 eV for the As vacancy (3−), 0.02 eV for the As vacancy (2−, spin 1/2), 0.02 eV for Cu on As (−, spin 1/2), 0.28 eV for the S vacancy (2−), 1.03 eV for interstitial S (2−), 1.79 eV for Cu on S (3−) and 2.46 eV for Cu on S (−). Around the Cu vacancy (−), its 4 nearest S (at first 2.29 Å away) move by under 0.05 Å on average.", "Interstitial As (5+), interstitial As (4+), S on Cu (3+), S on Cu (2+), Cu on S (3+), Cu on S (2+), As on Cu (4+), As on Cu (3+), Cu on S (2−) and Cu on S (4−) are left out, since each doesn't hold that charge here, and takes electrons from the valence band or from distant atoms. Whether a defect holds a charge was tested only in PBEsol or r²SCAN, so a state that is left out might be held with the Fermi level between r²SCAN's band edge and HSE06's. The p-type limit lies beyond r²SCAN's own band edge, so such a state could pin the Fermi level sooner. A hole or an electron in a wide orbital that is made of a band's own states is taken to move with that band's edge from r²SCAN to HSE06. The formation energies above include that change, which is 1.07 eV for the S vacancy (2+), 0.54 eV for the S vacancy (+, spin 1/2), 1.07 eV for S on As (+), 1.07 eV for Cu on S (+), 0.54 eV for the As vacancy (2−, spin 1/2), 1.07 eV for Cu on S (−), 1.07 eV for Cu on S (3−) and 0.54 eV for Cu on As (−, spin 1/2)."]}, "run_times": {"this_property": ["Our DFT code, r²SCAN single point (38 atoms, 18 k-points): 11 s on 16 vCPUs (AMD EPYC).", "Our DFT code, HSE06 single point with band energies (38 atoms, 12 k-points, bands at 3 k-points): 6.2 min on 32 vCPUs (AMD EPYC).", "Our DFT code, r²SCAN single point with band energies (38 atoms, 36 k-points, bands at 4 k-points): 49 s on 16 vCPUs (AMD EPYC).", "Our DFT code, r²SCAN DFPT permittivity and Born charges with their ground state (38 atoms, 12 k-points): 25 min on 16 vCPUs (AMD EPYC).", "Our DFT code, r²SCAN DFPT Γ-point phonons with their ground state (38 atoms, 12 k-points): 8.3 min on 16 vCPUs (AMD EPYC).", "pydefect, finite-size charge corrections, 103 runs: 2 to 3 s each on 4 vCPUs, summing to 3.8 min.", "Its runs, timed or not, include those on the perfect crystal, and any on an element, but not those behind its hull of competing phases."]}}